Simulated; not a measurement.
{"series": "dissociative adsorption, as the site changes (reaction: Si₃H₈(g) → Si₃H₇* + H*; crystal: Ge; face: (001)-2×1; cover of the other sites: none)", "what_changes": "the site", "about": "These values are gathered from the members' own records, and the series may have further members that aren't given here. A pair of members is compared in the methods that have both. The methods disagree on it if two put it in opposite orders, each by more than any stated margin, and it's otherwise too close to tell if one is within that margin. Signs are counted likewise. A percentage is null where the mean size is within the margin. Agreement between methods doesn't show that they're right.", "quantities": [{"quantity": "the barrier from the lowest earlier minimum on the surface to the saddle, in eV", "methods_and_checks": ["Plane-wave PAW DFT on slabs in the DFT code, with no zero-point terms. A learned potential proposed the structures, r²SCAN+rVV10 converged them, and any other method is a single point on those. This sort of step missed our check against measurements. Against 3 measured activation energies of hydrides' and HCl's sticking on Si(001) and Ge(001), with zero-point terms added and the lowest of our mechanisms for each, r²SCAN+rVV10 was off by 0.33 eV on average (98% of their mean size), and too low in each. On the same structures the error was 0.26 eV (77%) in HSE06-D3(BJ), 0.21 eV (62%) in rev-vdW-DF2, 0.19 eV (57%) in RPBE. An apparent activation energy of sticking is only a rough measure of the saddle's energy from the gas. RPBE has no dispersion term, so can put a state that dispersion binds, as it does a large adsorbed molecule, far too high. The methods' agreement is therefore also counted without it."], "members": [{"member": "at neighbouring atoms of two dimers in one row (bare Ge and bare Ge)", "r²SCAN+rVV10": 0.56, "HSE06-D3(BJ)": 0.7, "rev-vdW-DF2": 0.47, "RPBE": 0.12}, {"member": "at the two atoms of one dimer (bare Ge and bare Ge)", "r²SCAN+rVV10": 0.49, "HSE06-D3(BJ)": 0.65, "rev-vdW-DF2": 0.56, "RPBE": 0.33}], "agreement": {"margin": 0.03, "all methods but RPBE": {"on_each_member's_sign": {"agree": 2, "disagree": 0}, "on_each_pair's_order": {"agree": 0, "disagree": 1}}, "all methods": {"on_each_member's_sign": {"agree": 2, "disagree": 0}, "on_each_pair's_order": {"agree": 0, "disagree": 1}}, "HSE06-D3(BJ) against r²SCAN+rVV10": {"on_each_member's_sign": {"agree": 2, "disagree": 0}, "on_each_pair's_order": {"agree": 1, "disagree": 0}, "mean_difference": 0.15, "mean_absolute_difference_as_percent_of_the_mean_size": 28.6, "mean_absolute_difference_in_changes_between_members_as_percent_of_their_mean_size": 28.6}, "rev-vdW-DF2 against r²SCAN+rVV10": {"on_each_member's_sign": {"agree": 2, "disagree": 0}, "on_each_pair's_order": {"agree": 0, "disagree": 1}, "mean_difference": -0.01, "mean_absolute_difference_as_percent_of_the_mean_size": 15.2, "mean_absolute_difference_in_changes_between_members_as_percent_of_their_mean_size": 228.6}, "RPBE against r²SCAN+rVV10": {"on_each_member's_sign": {"agree": 2, "disagree": 0}, "on_each_pair's_order": {"agree": 0, "disagree": 1}, "mean_difference": -0.3, "mean_absolute_difference_as_percent_of_the_mean_size": 57.1, "mean_absolute_difference_in_changes_between_members_as_percent_of_their_mean_size": 400.0}}}, {"quantity": "the largest rise on the whole way from the reactants to the products, any desorption included, in eV", "methods_and_checks": ["Plane-wave PAW DFT on slabs in the DFT code, with no zero-point terms. A learned potential proposed the structures, r²SCAN+rVV10 converged them, and any other method is a single point on those. This sort of step missed our check against measurements. Against 3 measured activation energies of hydrides' and HCl's sticking on Si(001) and Ge(001), with zero-point terms added and the lowest of our mechanisms for each, r²SCAN+rVV10 was off by 0.33 eV on average (98% of their mean size), and too low in each. On the same structures the error was 0.26 eV (77%) in HSE06-D3(BJ), 0.21 eV (62%) in rev-vdW-DF2, 0.19 eV (57%) in RPBE. An apparent activation energy of sticking is only a rough measure of the saddle's energy from the gas. RPBE has no dispersion term, so can put a state that dispersion binds, as it does a large adsorbed molecule, far too high. The methods' agreement is therefore also counted without it."], "members": [{"member": "at neighbouring atoms of two dimers in one row (bare Ge and bare Ge)", "r²SCAN+rVV10": 0.56, "HSE06-D3(BJ)": 0.7, "rev-vdW-DF2": 0.47, "RPBE": 0.78}, {"member": "at the two atoms of one dimer (bare Ge and bare Ge)", "r²SCAN+rVV10": 0.49, "HSE06-D3(BJ)": 0.65, "rev-vdW-DF2": 0.56, "RPBE": 0.82}], "agreement": {"margin": 0.03, "all methods but RPBE": {"on_each_member's_sign": {"agree": 2, "disagree": 0}, "on_each_pair's_order": {"agree": 0, "disagree": 1}}, "all methods": {"on_each_member's_sign": {"agree": 2, "disagree": 0}, "on_each_pair's_order": {"agree": 0, "disagree": 1}}, "HSE06-D3(BJ) against r²SCAN+rVV10": {"on_each_member's_sign": {"agree": 2, "disagree": 0}, "on_each_pair's_order": {"agree": 1, "disagree": 0}, "mean_difference": 0.15, "mean_absolute_difference_as_percent_of_the_mean_size": 28.6, "mean_absolute_difference_in_changes_between_members_as_percent_of_their_mean_size": 28.6}, "rev-vdW-DF2 against r²SCAN+rVV10": {"on_each_member's_sign": {"agree": 2, "disagree": 0}, "on_each_pair's_order": {"agree": 0, "disagree": 1}, "mean_difference": -0.01, "mean_absolute_difference_as_percent_of_the_mean_size": 15.2, "mean_absolute_difference_in_changes_between_members_as_percent_of_their_mean_size": 228.6}, "RPBE against r²SCAN+rVV10": {"on_each_member's_sign": {"agree": 2, "disagree": 0}, "on_each_pair's_order": {"agree": 0, "disagree": 1}, "mean_difference": 0.275, "mean_absolute_difference_as_percent_of_the_mean_size": 52.4, "mean_absolute_difference_in_changes_between_members_as_percent_of_their_mean_size": 157.1}}}, {"quantity": "the saddle's energy from the gas, in eV", "methods_and_checks": ["Plane-wave PAW DFT on slabs in the DFT code, with no zero-point terms. A learned potential proposed the structures, r²SCAN+rVV10 converged them, and any other method is a single point on those. This sort of step missed our check against measurements. Against 3 measured activation energies of hydrides' and HCl's sticking on Si(001) and Ge(001), with zero-point terms added and the lowest of our mechanisms for each, r²SCAN+rVV10 was off by 0.33 eV on average (98% of their mean size), and too low in each. On the same structures the error was 0.26 eV (77%) in HSE06-D3(BJ), 0.21 eV (62%) in rev-vdW-DF2, 0.19 eV (57%) in RPBE. An apparent activation energy of sticking is only a rough measure of the saddle's energy from the gas. RPBE has no dispersion term, so can put a state that dispersion binds, as it does a large adsorbed molecule, far too high. The methods' agreement is therefore also counted without it."], "members": [{"member": "at neighbouring atoms of two dimers in one row (bare Ge and bare Ge)", "r²SCAN+rVV10": -0.22, "HSE06-D3(BJ)": -0.4, "rev-vdW-DF2": -0.12, "RPBE": 0.78}, {"member": "at the two atoms of one dimer (bare Ge and bare Ge)", "r²SCAN+rVV10": -0.26, "HSE06-D3(BJ)": -0.42, "rev-vdW-DF2": -0.07, "RPBE": 0.82}], "agreement": {"margin": 0.03, "all methods but RPBE": {"on_each_member's_sign": {"agree": 2, "disagree": 0}, "on_each_pair's_order": {"agree": 0, "disagree": 1}}, "all methods": {"on_each_member's_sign": {"agree": 0, "disagree": 2}, "on_each_pair's_order": {"agree": 0, "disagree": 1}}, "HSE06-D3(BJ) against r²SCAN+rVV10": {"on_each_member's_sign": {"agree": 2, "disagree": 0}, "on_each_pair's_order": {"agree": 0, "disagree": 0, "too_close_to_tell": 1}, "mean_difference": -0.17, "mean_absolute_difference_as_percent_of_the_mean_size": 70.8, "mean_absolute_difference_in_changes_between_members_as_percent_of_their_mean_size": 50.0}, "rev-vdW-DF2 against r²SCAN+rVV10": {"on_each_member's_sign": {"agree": 2, "disagree": 0}, "on_each_pair's_order": {"agree": 0, "disagree": 1}, "mean_difference": 0.145, "mean_absolute_difference_as_percent_of_the_mean_size": 60.4, "mean_absolute_difference_in_changes_between_members_as_percent_of_their_mean_size": 225.0}, "RPBE against r²SCAN+rVV10": {"on_each_member's_sign": {"agree": 0, "disagree": 2}, "on_each_pair's_order": {"agree": 0, "disagree": 1}, "mean_difference": 1.04, "mean_absolute_difference_as_percent_of_the_mean_size": 433.3, "mean_absolute_difference_in_changes_between_members_as_percent_of_their_mean_size": 200.0}}}, {"quantity": "the adsorption energy, in eV", "methods_and_checks": ["Plane-wave PAW DFT on slabs in the DFT code, with no zero-point terms. A learned potential proposed the structures, r²SCAN+rVV10 converged them, and any other method is a single point on those. This sort of step missed our check against measurements. Against 3 measured activation energies of hydrides' and HCl's sticking on Si(001) and Ge(001), with zero-point terms added and the lowest of our mechanisms for each, r²SCAN+rVV10 was off by 0.33 eV on average (98% of their mean size), and too low in each. On the same structures the error was 0.26 eV (77%) in HSE06-D3(BJ), 0.21 eV (62%) in rev-vdW-DF2, 0.19 eV (57%) in RPBE. An apparent activation energy of sticking is only a rough measure of the saddle's energy from the gas. RPBE has no dispersion term, so can put a state that dispersion binds, as it does a large adsorbed molecule, far too high. The methods' agreement is therefore also counted without it."], "members": [{"member": "at neighbouring atoms of two dimers in one row (bare Ge and bare Ge)", "r²SCAN+rVV10": -0.79, "HSE06-D3(BJ)": -1.09, "rev-vdW-DF2": -0.6, "RPBE": 0.67}, {"member": "at the two atoms of one dimer (bare Ge and bare Ge)", "r²SCAN+rVV10": -0.75, "HSE06-D3(BJ)": -1.07, "rev-vdW-DF2": -0.63, "RPBE": 0.49}], "agreement": {"margin": 0.03, "all methods but RPBE": {"on_each_member's_sign": {"agree": 2, "disagree": 0}, "on_each_pair's_order": {"agree": 0, "disagree": 0, "too_close_to_tell": 1}}, "all methods": {"on_each_member's_sign": {"agree": 0, "disagree": 2}, "on_each_pair's_order": {"agree": 0, "disagree": 1}}, "HSE06-D3(BJ) against r²SCAN+rVV10": {"on_each_member's_sign": {"agree": 2, "disagree": 0}, "on_each_pair's_order": {"agree": 0, "disagree": 0, "too_close_to_tell": 1}, "mean_difference": -0.31, "mean_absolute_difference_as_percent_of_the_mean_size": 40.3, "mean_absolute_difference_in_changes_between_members_as_percent_of_their_mean_size": 50.0}, "rev-vdW-DF2 against r²SCAN+rVV10": {"on_each_member's_sign": {"agree": 2, "disagree": 0}, "on_each_pair's_order": {"agree": 0, "disagree": 0, "too_close_to_tell": 1}, "mean_difference": 0.155, "mean_absolute_difference_as_percent_of_the_mean_size": 20.1, "mean_absolute_difference_in_changes_between_members_as_percent_of_their_mean_size": 175.0}, "RPBE against r²SCAN+rVV10": {"on_each_member's_sign": {"agree": 0, "disagree": 2}, "on_each_pair's_order": {"agree": 0, "disagree": 1}, "mean_difference": 1.35, "mean_absolute_difference_as_percent_of_the_mean_size": 175.3, "mean_absolute_difference_in_changes_between_members_as_percent_of_their_mean_size": 550.0}}}, {"quantity": "the reaction energy, in eV", "methods_and_checks": ["Plane-wave PAW DFT on slabs in the DFT code, with no zero-point terms. A learned potential proposed the structures, r²SCAN+rVV10 converged them, and any other method is a single point on those. This sort of step missed our check against measurements. Against 3 measured activation energies of hydrides' and HCl's sticking on Si(001) and Ge(001), with zero-point terms added and the lowest of our mechanisms for each, r²SCAN+rVV10 was off by 0.33 eV on average (98% of their mean size), and too low in each. On the same structures the error was 0.26 eV (77%) in HSE06-D3(BJ), 0.21 eV (62%) in rev-vdW-DF2, 0.19 eV (57%) in RPBE. An apparent activation energy of sticking is only a rough measure of the saddle's energy from the gas. RPBE has no dispersion term, so can put a state that dispersion binds, as it does a large adsorbed molecule, far too high. The methods' agreement is therefore also counted without it."], "members": [{"member": "at neighbouring atoms of two dimers in one row (bare Ge and bare Ge)", "r²SCAN+rVV10": -1.81, "HSE06-D3(BJ)": -2.01, "rev-vdW-DF2": -1.38, "RPBE": -0.39}, {"member": "at the two atoms of one dimer (bare Ge and bare Ge)", "r²SCAN+rVV10": -1.97, "HSE06-D3(BJ)": -2.17, "rev-vdW-DF2": -1.53, "RPBE": -0.64}], "agreement": {"margin": 0.03, "all methods but RPBE": {"on_each_member's_sign": {"agree": 2, "disagree": 0}, "on_each_pair's_order": {"agree": 1, "disagree": 0}}, "all methods": {"on_each_member's_sign": {"agree": 2, "disagree": 0}, "on_each_pair's_order": {"agree": 1, "disagree": 0}}, "HSE06-D3(BJ) against r²SCAN+rVV10": {"on_each_member's_sign": {"agree": 2, "disagree": 0}, "on_each_pair's_order": {"agree": 1, "disagree": 0}, "mean_difference": -0.2, "mean_absolute_difference_as_percent_of_the_mean_size": 10.6, "mean_absolute_difference_in_changes_between_members_as_percent_of_their_mean_size": 0.0}, "rev-vdW-DF2 against r²SCAN+rVV10": {"on_each_member's_sign": {"agree": 2, "disagree": 0}, "on_each_pair's_order": {"agree": 1, "disagree": 0}, "mean_difference": 0.435, "mean_absolute_difference_as_percent_of_the_mean_size": 23.0, "mean_absolute_difference_in_changes_between_members_as_percent_of_their_mean_size": 6.2}, "RPBE against r²SCAN+rVV10": {"on_each_member's_sign": {"agree": 2, "disagree": 0}, "on_each_pair's_order": {"agree": 1, "disagree": 0}, "mean_difference": 1.38, "mean_absolute_difference_as_percent_of_the_mean_size": 72.8, "mean_absolute_difference_in_changes_between_members_as_percent_of_their_mean_size": 56.2}}}]}